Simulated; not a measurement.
{"material": "amorphous Si₆₇B₃₃ oxynitride with 14% N", "family": "silicate glasses and oxynitrides", "design": {"base": "Si", "second": "B", "second_percent": 33, "third": null, "third_percent": 0, "fourth": null, "fourth_percent": 0, "nitrogen": 14}, "nominal_atomic_percent": {"B": 12.15, "N": 8.84, "O": 54.32, "Si": 24.68}, "method": "One cell of this glass, which learned potentials quenched from the melt and DFT then relaxed. One cell's values scatter about the glass's. Springs kept the hot anions from pairing. So fast a quench leaves more disorder than a real glass has, and the composition may really crystallise or unmix. VASP then calculated the cells in r²SCAN+rVV10 at one k-point, without spin. A cell counts as relaxed if no force is over 0.15 eV/Å. A learned potential proposes how the ions follow a strain or a field, and directions in which it slides are pinned. That can leave one cell's modulus a fifth too high. The moduli are Voigt's averages, an upper bound. Neighbours are counted within 1.32 times the cation's usual distance to its three nearest anions, and their means are over the cations. The mean bond length averages each kind of bond's median. The formation energy is from the elements' crystals and molecules, whose runs had their own cutoff and k-meshes, with no correction. The electrons' responses are plain r²SCAN's. The spectrum is of independent electrons on a finer mesh, with the empty bands raised by HSE06's shift. Tauc's line is fitted where α is 30,000 to 200,000 per cm, and no gap is given where it ends well below the cells' lowest transitions. The index is at 633 nm, from ε∞ in a finite field, with that spectrum's dispersion.", "check_against_measurements": {"summary": "Against measurements on dense films and bulk glasses of oxides and oxynitrides, this method's mean error, and its root-mean-square error in a change, were: density 1% low and 5% (45 cases); Young's modulus 18% low and 21% (29 cases); index 1% high and 3% (34 cases); dielectric constant κ 3% low and 37% (76 cases); Tauc gap 13% low and 23% (31 cases, and 1 with no value). Over amorphous materials of all sorts, they were 1% high and 2% for 50 bond lengths, and 1% high and 13% for 53 coordination numbers. No formation energy or thermal conductivity was compared.", "properties": {"density": {"bar": "met", "least_change_taken_as_resolved": "12%"}, "Young's modulus": {"bar": "missed, with an error in a change of 21% (23% among films), against a bar of 11% and 64% for predicting no change", "least_change_taken_as_resolved": "26%"}, "refractive index": {"bar": "missed, with an error in a change of 4.1% among films, against a bar of 3.5% and 19% for predicting no change", "least_change_taken_as_resolved": "7%"}, "dielectric constant κ": {"bar": "missed, with an error in a change of 37% (45% among films), against a bar of 15% and 90% for predicting no change", "least_change_taken_as_resolved": "57%"}, "Tauc gap": {"bar": "missed, with an error in a change of 23%, against a bar of 9% and 39% for predicting no change", "least_change_taken_as_resolved": "26%"}, "mean bond length": {"bar": "missed, with an error in a change of 2.7% among films, against a bar of 2% and 22% for predicting no change", "least_change_taken_as_resolved": "4%"}, "mean coordination number": {"bar": "missed, with an error in a change of 13% (15% among films), against a bar of 10% and 69% for predicting no change", "least_change_taken_as_resolved": "17%"}}}, "caution": "Some of these results are doubtful; see the notes after them.", "atoms_in_the_cell": {"B": 13, "N": 9, "O": 56, "Si": 25}, "density_g_per_cm3": 2.245, "youngs_modulus_gpa": 69.629, "mean_coordination": 3.632, "mean_bond_length_angstrom": 1.572, "formation_energy_ev_per_atom": -2.516, "static_dielectric_constant": 4.099, "refractive_index": 1.536, "tauc_gap_ev": 6.955, "bulk_modulus_gpa": 42.035, "shear_modulus_gpa": 28.445, "electronic_dielectric_constant": 2.328, "hse06_gap_between_levels_at_gamma_ev": 5.902, "failures": [], "structure_from_the_learned_potential": {"cubic_cell_side_angstrom": 11.146, "positions_angstrom": {"B": [[8.027, 7.347, 9.536], [11.14, 2.551, 9.34], [9.456, 6.721, 2.264], [5.003, 0.167, 10.198], [2.272, 5.359, 8.09], [7.005, 3.872, 8.307], [1.042, 6.075, 5.803], [3.296, 2.306, 2.855], [6.901, 3.131, 10.626], [5.483, 5.663, 7.961], [5.565, 3.593, 6.349], [5.434, 6.045, 10.539], [4.237, 7.757, 7.154]], "N": [[6.124, 4.558, 7.316], [4.815, 2.529, 6.961], [8.16, 10.575, 2.78], [10.665, 0.8, 1.749], [4.684, 2.517, 2.493], [5.547, 0.004, 1.984], [2.92, 1.369, 8.001], [8.698, 6.631, 10.365], [8.722, 5.553, 1.808]], "O": [[8.159, 9.655, 0.169], [3.066, 8.346, 7.531], [5.668, 3.696, 4.99], [7.459, 8.135, 8.673], [0.475, 2.63, 4.271], [2.005, 4.561, 0.059], [2.423, 9.123, 9.954], [1.328, 10.258, 7.907], [2.346, 2.697, 1.945], [0.38, 7.276, 5.866], [0.441, 7.948, 8.389], [7.274, 9.98, 6.838], [1.914, 7.236, 0.424], [8.93, 7.964, 2.076], [7.006, 3.759, 2.776], [6.424, 8.717, 1.725], [1.782, 5.636, 6.858], [9.308, 3.839, 3.92], [0.324, 1.426, 8.623], [9.555, 1.164, 4.356], [2.177, 5.428, 2.547], [6.466, 2.236, 0.419], [9.054, 0.93, 10.711], [3.912, 8.86, 1.096], [10.686, 6.676, 2.88], [10.692, 9.913, 2.939], [9.063, 10.193, 8.881], [7.789, 4.1, 10.957], [2.972, 4.197, 8.34], [9.975, 3.218, 6.278], [4.807, 10.986, 6.496], [0.192, 4.259, 2.122], [9.077, 2.772, 1.525], [10.659, 9.965, 11.104], [2.926, 1.696, 4.03], [5.462, 10.12, 10.664], [10.911, 3.73, 8.68], [5.33, 0.479, 8.922], [11.026, 2.537, 10.713], [1.632, 9.822, 1.302], [6.452, 3.12, 9.324], [5.933, 5.935, 9.254], [0.869, 5.293, 4.714], [6.098, 10.011, 4.471], [2.078, 6.178, 9.157], [9.404, 8.381, 6.976], [6.651, 1.428, 4.02], [4.476, 6.432, 7.433], [4.118, 6.087, 10.806], [4.301, 1.035, 11.044], [10.056, 5.814, 7.393], [5.194, 8.404, 6.416], [2.312, 3.209, 6.04], [1.174, 0.87, 6.043], [8.346, 3.926, 8.161], [6.307, 6.093, 0.429]], "Si": [[0.133, 10.365, 1.441], [10.631, 7.353, 7.219], [3.197, 2.943, 7.359], [5.225, 1.503, 1.18], [5.972, 2.863, 3.616], [1.817, 8.832, 8.468], [4.551, 0.971, 7.606], [2.46, 8.77, 0.397], [8.323, 9.246, 7.802], [8.584, 3.978, 2.476], [9.245, 10.485, 10.465], [1.411, 0.678, 7.662], [7.888, 5.645, 0.303], [2.526, 6.006, 10.701], [5.844, 9.838, 6.052], [1.742, 4.141, 1.586], [9.822, 4.208, 7.576], [5.289, 9.693, 1.094], [10.08, 2.688, 4.74], [0.621, 5.507, 3.133], [7.98, 9.193, 1.718], [9.976, 1.831, 0.594], [9.719, 0.125, 3.089], [6.607, 11.086, 3.355], [1.726, 2.055, 5.074]]}}, "structure_relaxed_by_dft": {"cubic_cell_side_angstrom": 11.132, "positions_angstrom": {"B": [[8.001, 7.336, 9.522], [11.126, 2.568, 9.344], [9.47, 6.714, 2.242], [4.996, 0.153, 10.182], [2.283, 5.368, 8.075], [6.987, 3.872, 8.299], [1.038, 6.071, 5.793], [3.288, 2.283, 2.851], [6.901, 3.12, 10.618], [5.47, 5.669, 7.949], [5.559, 3.594, 6.345], [5.423, 6.035, 10.537], [4.215, 7.753, 7.133]], "N": [[6.111, 4.568, 7.309], [4.821, 2.525, 6.964], [8.159, 10.557, 2.78], [10.658, 0.804, 1.752], [4.671, 2.507, 2.489], [5.541, 11.127, 1.982], [2.916, 1.365, 7.998], [8.687, 6.622, 10.339], [8.725, 5.551, 1.803]], "O": [[8.147, 9.655, 0.162], [3.041, 8.347, 7.499], [5.649, 3.688, 4.983], [7.439, 8.139, 8.663], [0.478, 2.633, 4.267], [1.991, 4.54, 0.044], [2.435, 9.09, 9.939], [1.307, 10.248, 7.921], [2.341, 2.667, 1.928], [0.374, 7.274, 5.849], [0.428, 7.935, 8.381], [7.255, 9.988, 6.831], [1.897, 7.218, 0.437], [8.956, 7.961, 2.036], [6.987, 3.773, 2.766], [6.431, 8.694, 1.729], [1.785, 5.641, 6.846], [9.293, 3.841, 3.923], [0.325, 1.442, 8.632], [9.552, 1.157, 4.362], [2.186, 5.385, 2.537], [6.466, 2.224, 0.427], [9.049, 0.948, 10.696], [3.915, 8.825, 1.1], [10.703, 6.663, 2.858], [10.706, 9.909, 2.949], [9.047, 10.2, 8.864], [7.794, 4.089, 10.944], [2.983, 4.205, 8.327], [9.965, 3.207, 6.279], [4.785, 10.971, 6.475], [0.184, 4.232, 2.114], [9.05, 2.759, 1.545], [10.651, 9.964, 11.091], [2.912, 1.677, 4.025], [5.454, 10.088, 10.654], [10.89, 3.748, 8.681], [5.326, 0.457, 8.903], [11.013, 2.56, 10.719], [1.644, 9.819, 1.292], [6.442, 3.116, 9.319], [5.914, 5.941, 9.247], [0.861, 5.278, 4.709], [6.097, 9.997, 4.461], [2.081, 6.185, 9.145], [9.381, 8.38, 6.966], [6.656, 1.437, 4.002], [4.449, 6.431, 7.43], [4.105, 6.07, 10.81], [4.295, 1.024, 11.03], [10.031, 5.814, 7.371], [5.183, 8.393, 6.404], [2.317, 3.2, 6.038], [1.156, 0.871, 6.049], [8.327, 3.915, 8.141], [6.303, 6.072, 0.438]], "Si": [[0.145, 10.36, 1.444], [10.609, 7.35, 7.201], [3.202, 2.937, 7.361], [5.219, 1.497, 1.177], [5.958, 2.87, 3.606], [1.807, 8.817, 8.458], [4.545, 0.968, 7.593], [2.461, 8.745, 0.399], [8.303, 9.247, 7.792], [8.568, 3.984, 2.476], [9.236, 10.487, 10.449], [1.401, 0.681, 7.67], [7.891, 5.64, 0.296], [2.515, 5.992, 10.693], [5.829, 9.827, 6.039], [1.732, 4.105, 1.569], [9.803, 4.209, 7.568], [5.29, 9.662, 1.1], [10.067, 2.685, 4.739], [0.632, 5.481, 3.126], [7.985, 9.179, 1.71], [9.965, 1.842, 0.607], [9.714, 0.123, 3.091], [6.606, 11.075, 3.348], [1.722, 2.046, 5.076]]}}, "notes_on_the_results": {"known_limit": "Over the 6 cells of amorphous Si₆₇B₃₃ oxynitride with 14% N, 8 of the 74 B atoms have only two neighbours. The learned potential's fast quench often leaves such atoms, so boron's coordination here, and the properties that depend on it, needn't be a real glass's."}, "run_times": ["melt and quench on the learned potential PET-MAD-S 1.6 (with VASP's single points, to correct its pressure), 5 runs (98 to 103 atoms): 5,559 to 7,319 s each on 4 vCPUs (AMD EPYC).", "r²SCAN+rVV10 relaxation in VASP, 6 runs (98 to 103 atoms): 219 to 906 s each on 16 vCPUs (AMD EPYC, Intel Xeon).", "r²SCAN response to a field in VASP, 4 runs (98 to 103 atoms): 735 to 1,676 s each on 16 vCPUs (AMD EPYC, Intel Xeon).", "r²SCAN response to a field in VASP (again, by damped steps, as the Born charges had missed their sum rule), 4 runs (98 to 103 atoms): 1,002 to 2,026 s each on 16 vCPUs (AMD EPYC, Intel Xeon).", "r²SCAN+rVV10 force constants in VASP, 4 runs (98 to 103 atoms): 422 to 570 s each on 16 vCPUs (AMD EPYC, Intel Xeon).", "r²SCAN+rVV10 elastic constants in VASP, 5 runs (98 to 103 atoms): 632 to 798 s each on 16 vCPUs (AMD EPYC, Intel Xeon).", "HSE06 levels in VASP, 4 runs (98 to 103 atoms): 127 to 178 s each on 16 vCPUs (AMD EPYC, Intel Xeon).", "r²SCAN optical spectrum in VASP, 4 runs (98 to 103 atoms): 370 to 602 s each on 16 vCPUs (AMD EPYC, Intel Xeon).", "r²SCAN+rVV10 elastic constants in VASP, with no result: 705 s on 16 vCPUs (Intel Xeon).", "melt and quench on the learned potential PET-MAD-S 1.6 (98 atoms): 3,539 s on 4 vCPUs (Intel Xeon)."]}